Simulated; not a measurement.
{"formula": "Ga4SnS7", "space_group": "Pc", "property": "relaxed structure and ground state", "method": {"name": "r²SCAN+D4", "program": "dft", "in_general": "The crystal is relaxed with density functional theory in a plane-wave PAW code, using r²SCAN+D4, with spin. That is r²SCAN, a meta-GGA functional, with the D4 correction for dispersion forces. DFT starts from a learned potential's guess (PET-MAD or PET-OMat) where that lies near the starting structure, and from the starting structure too where the guess goes far. A few collinear magnetic orders are tried wherever a moment survives, and the relaxation keeps the starting symmetry unless such an order lowers it. All this is at 0 K, for perfectly ordered crystals, without zero-point energy, spin–orbit coupling or a Hubbard U. D4 adds an attraction between pairs of atoms, whose strength goes by their elements, their numbers of neighbours and their estimated charges, and a term for triples. For many elements the pairs' strength can change abruptly with the number of neighbours, which put steps of up to 40 meV per atom in the energies of their measured crystals as we scaled the cells. Such steps turned up with Be, Na, Mg, K, Ca, Cr, Mn, Fe, Co, Ni, Rb, Sr, Tc, Ru, Pd, In, Sn, Cs, Ba, Eu, Re, Os, Tl and Pb, though seldom with some of them. Smaller ones, of up to about 7 meV per atom, also turned up with some of the other elements, most often Mo and W."}, "notes": ["The dispersion term of r²SCAN+D4 can change abruptly with an atom's number of neighbours. As we scaled measured crystals' cells, this put steps of up to 7 meV per atom in the energies of some with Sn. We didn't check this crystal or its elements' references for such a step. One could make its cell and energy wrong."], "values": {"volume_Å3_per_atom": 22.96, "density_g_per_cm3": 3.75, "formation_energy_eV_per_atom": -0.784, "band_gap_eV": 2.77, "least_direct_gap_eV": 3.01, "magnetic_order": "none"}, "structure": {"cell": {"a": 7.268, "b": 6.364, "c": 12.427, "beta": 106.56}, "sites": [["Ga", "2a", 0, 0.0629, 0], ["Ga", "2a", 0.2513, 0.4238, 0.5092], ["Ga", "2a", 0.3734, 0.2475, 0.2437], ["Ga", "2a", 0.5067, 0.0748, 0.0025], ["Sn", "2a", 0.8511, 0.3753, 0.2004], ["S", "2a", 0.0924, 0.0658, 0.1927], ["S", "2a", 0.2167, 0.2445, 0.9286], ["S", "2a", 0.3675, 0.4163, 0.6946], ["S", "2a", 0.4816, 0.2635, 0.4388], ["S", "2a", 0.6076, 0.062, 0.1948], ["S", "2a", 0.7324, 0.2631, 0.9547], ["S", "2a", 0.9621, 0.2713, 0.4369]], "relaxed_in": "r²SCAN+D4", "starting_structure": "a measured one from the Crystallography Open Database", "before_relaxation": {"space_group": "Pc", "cell": {"a": 7.269, "b": 6.361, "c": 12.408, "beta": 106.56}, "sites": [["Ga", "2a", 0, 0.0627, 0], ["Ga", "2a", 0.2514, 0.4225, 0.5097], ["Ga", "2a", 0.3738, 0.2488, 0.2437], ["Ga", "2a", 0.5075, 0.0757, 0.0021], ["Sn", "2a", 0.8498, 0.3801, 0.1976], ["S", "2a", 0.0915, 0.0692, 0.1931], ["S", "2a", 0.2169, 0.2449, 0.9285], ["S", "2a", 0.368, 0.4135, 0.6951], ["S", "2a", 0.4828, 0.2634, 0.4391], ["S", "2a", 0.6094, 0.0647, 0.1948], ["S", "2a", 0.7327, 0.2652, 0.9536], ["S", "2a", 0.9613, 0.2716, 0.4375]]}}, "measured": ["Measured at an unlisted temperature: a = 7.269 Å, b = 6.361 Å, c = 12.408 Å and β = 106.56° (Luo et al., Chemistry of Materials, 2014; COD 4001920). The relaxed volume is 0.2% larger. In the measured cell, the relaxed fractional coordinates put every atom within 0.05 Å of its measured place."], "notes_on_the_results": {"notes": ["Relaxed Ga₄SnS₇: space group Pc, 24 atoms in the primitive cell, 22.96 Å³ per atom, 3.75 g/cm³", "Neighbours: Ga1, Ga2, Ga3 and Ga4 have 4 S at 2.22 to 2.33 Å [GaS₄ tetrahedron, angles 103 to 118°]. Sn has 4 S at 2.65 to 3.01 Å [SnS₄, all to one side, with angles of 78, 81, 83 and 153°]. S1, S5 and S7 have 2 Ga at 2.26 to 2.30 Å (103 to 106° apart) and 1 Sn at 2.65 to 2.89 Å. S2 and S4 have 3 Ga at 2.28 to 2.33 Å. S3 has 2 Ga at 2.22 Å (104° apart). S6 has 2 Ga at 2.24 and 2.26 Å (106° apart) and 1 Sn at 3.01 Å. The shortest Ga–Ga distance is 3.49 Å and Ga–Sn 3.53 Å.", "Formation energy: −0.784 eV per atom, from α-Ga (space group Cmce), grey Sn (space group Fd-3m) and orthorhombic S₈ (space group Fddd).", "Magnetism: no moments survive from a start with parallel spins.", "Band gap (r²SCAN+D4): 2.77 eV, indirect, from the zone-boundary point k = (0.5, 0, 0) to Γ. The least direct gap is 3.01 eV, at Γ. Here k is in the reciprocal axes of the conventional cell."]}, "run_times": {"this_calculation": ["The learned potential PET-MAD, first guess at the structure, which DFT may not use (24 atoms): 11 s on 4 vCPUs (AMD EPYC).", "r²SCAN+D4 single point, 2 runs (24 atoms): 11 s (72 k-points) and 12 s (24 k-points, spin-polarised) on 16 vCPUs (AMD EPYC).", "r²SCAN+D4 relaxation (24 atoms, 24 k-points, 7 steps): 16 s on 16 vCPUs (AMD EPYC).", "r²SCAN+D4 single point with band energies, 2 runs (24 atoms, 24 k-points): 13 s (bands at 26 k-points) and 38 s (bands at 70 k-points) on 16 vCPUs (AMD EPYC).", "Together these used 25 vCPU-minutes."]}}